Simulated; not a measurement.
{"material": "GaN with Zn on 8.33% of the cation sites and Ge on 8.33% of the cation sites, stress-free", "series": ["GaN with 4 Zn on cation sites and 4 X on cation sites, in a cell of 48 formula units, stress-free: the element X changes", "GaN with 4 X on cation sites and 4 Ge on cation sites, in a cell of 48 formula units, stress-free: the element X changes", "GaN with n Zn on cation sites and n Ge on cation sites, in a cell of 48 formula units, stress-free: the number n changes"], "method": "Plane-wave PAW DFT in our DFT code, with static nuclei, in a neutral periodic cell of 48 formula units, Ga40Zn4Ge4N48. Structures were searched with the learned potential PET-MAD, which also proposed the steps, and relaxed on r²SCAN+rVV10's forces at the k-point (¼, ¼, ¼). Values in r²SCAN, PBEsol and LDA are each relaxed again in that functional, on its own lattice, and HSE06's are single points on the r²SCAN+rVV10 structures. Energies, gaps and charges are taken on four k-points that include Γ, after a search for lower electronic states, which also tries spin in the main method, and in the others if the gap is narrow. A gap is between the last filled and the first empty level there, a defect's included. The smooth cutoff is centred at 570 eV, or 510 eV in HSE06. The cell's size and c/a are free, and it keeps its hexagonal shape. The cations are in one fixed quasi-random arrangement. Coordinations are Hoppe's effective ones, with their weighted bond lengths. The dopants' and vacancies' sites aren't searched again in the reversed state, so it can differ in energy. Uniform reversal is a climbing elastic band on which the columns of atoms along c are held in step. The atoms are otherwise free. A barrier is its top over the starting state. That top wasn't tested for a second unstable direction, so a lower way may lie beside it. The polarisation is half the charge that a reversal moves along c, by Berry phases. Those phases, and the images' and the reversed state's energies, are at (¼, ¼, ¼). The steepest slope is the field along c at which the band's own path would run downhill throughout. Nothing is relaxed in a field, so it only estimates the intrinsic coercive field. Real films switch by nuclei and moving walls, at lower fields. The free path holds no atoms, and its barrier depends on the cell's size. It was searched with PET-MAD, on which its way between the saddles rests. The other methods have only the saddle that is highest in the main one.", "known_errors": ["The checks against measurements give mean differences, for r²SCAN+rVV10 unless another method is named. Our marks were set beforehand. A value's is in brackets, and changes between compositions or stresses have to be within 50% of their size, with 80% going the right way.", "The polarisation, against the remanent one of AlScN, AlBN, AlYN, AlGdN, GaScN and ZnMgO films: 7% off on 15 values (mark 10%); the changes are 37% off; 6 of 6 go the right way. This met our marks.", "The steepest slope of a uniform reversal's energy against its polarisation, in stress-free cells, against alloy films' coercive fields: 4.0 times as large on 9 values (mark 50%). This missed our marks. In clamped AlScN it's 6 times. Films switch by nuclei and moving walls.", "That slope's relative changes, against those of coercive fields: the changes are 39% off; 12 of 14 go the right way. This met our marks.", "Barriers have no measured values. Other dopants weren't checked, nor the effects of vacancies.", "VASP's r²SCAN+rVV10 differs by 1% on 6 barriers (of 228 meV per formula unit on average).", "In undoped crystals, on 24 barriers (of 409 meV per formula unit on average), the differences from the RPA are 3% for r²SCAN+rVV10, 4% for r²SCAN, 8% for PBEsol, 4% for LDA and 2% for HSE06.", "The free path is searched twice, the second time harder, and the lower sound one is kept. ", "Our DFT code warns that the Berry phases' mesh is coarse, but 2×2×4 k-points changed 7 polarisations by 0.2% at most.", "Another quasi-random arrangement of the dopants changed 12 uniform barriers by 4% on average, and 19 meV per formula unit at most."], "starting_state": {"r²SCAN+rVV10": {"a_A": 3.179, "c_A": 5.181, "c_over_a": 1.63, "mean_u": 0.3768, "least_and_most_buckling_of_a_column_A": [0.6, 0.67], "volume_per_cation_site_A3": 22.67, "by_element": {"Ga": {"coordination": 3.9, "bond_A": 1.941, "bader_charge_e": 1.67}, "Zn": {"coordination": 4.0, "bond_A": 2.014, "bader_charge_e": 1.12}, "Ge": {"coordination": 4.0, "bond_A": 1.882, "bader_charge_e": 2.06}, "N": {"coordination": 3.9, "bond_A": 1.94, "bader_charge_e": -1.66}}}, "gap_eV": {"r²SCAN+rVV10": 1.73, "HSE06": 2.66}}, "uniform_reversal": {"by the layered hexagonal structure": {"motion": "Each buckled layer flattens, and buckles the other way.", "barrier_meV_per_formula_unit": {"r²SCAN+rVV10": 455.0, "r²SCAN": 461.2, "PBEsol": 431.2, "LDA": 448.1, "HSE06": 456.6}, "polarisation_uC_per_cm2": {"r²SCAN+rVV10": 134.2, "r²SCAN": 133.5, "PBEsol": 133.8, "LDA": 136.6}, "steepest_slope_as_a_field_there_and_back_MV_per_cm": {"r²SCAN+rVV10": [39.2, 39.6], "r²SCAN": [38.3, 38.9], "PBEsol": [37.6, 38.0], "LDA": [39.3, 39.6]}, "reversed_state's_energy_meV_per_formula_unit": {"r²SCAN+rVV10": 0.9, "r²SCAN": 1.0, "PBEsol": 0.9, "LDA": 0.9}, "r²SCAN+rVV10": {"anions'_mean_travel_against_the_cations_A": 1.277, "effective_charge_of_an_anion_over_that_travel_e": -2.98, "images": {"charge_switched_uC_per_cm2": [0.0, 6.9, 18.8, 38.1, 64.8, 97.1, 133.9, 171.4, 204.3, 231.3, 250.2, 261.7, 268.4], "energy_meV_per_formula_unit": [0.0, 25.0, 91.0, 190.3, 309.7, 413.3, 455.7, 412.2, 307.4, 187.4, 89.9, 25.4, 0.9], "largest_force_left_eV_per_A": 0.08}}, "top": {"r²SCAN+rVV10": {"a_A": 3.303, "c_A": 4.696, "c_over_a": 1.422, "mean_u": 0.4999, "least_and_most_buckling_of_a_column_A": [0.0, 0.01], "volume_per_cation_site_A3": 22.19, "by_element": {"Ga": {"coordination": 3.5, "bond_A": 1.939, "bader_charge_e": 1.7}, "Zn": {"coordination": 3.2, "bond_A": 1.976, "bader_charge_e": 1.14}, "Ge": {"coordination": 4.1, "bond_A": 1.912, "bader_charge_e": 2.12}, "N": {"coordination": 3.6, "bond_A": 1.939, "bader_charge_e": -1.69}}}, "gap_eV": {"r²SCAN+rVV10": 1.6, "HSE06": 2.44}}}}, "lowest_free_path_found": {"search": "PET-MAD relaxed 10 paths, towards 1 reversed state. The one that was kept, by its r²SCAN+rVV10 top, began as the route by the layered hexagonal structure, taken by single columns. It has 18 high summits in PET-MAD, of which r²SCAN+rVV10 refined 1.", "barrier_meV_per_formula_unit": {"r²SCAN+rVV10": 114.0, "r²SCAN": 107.9, "PBEsol": 106.7, "LDA": 114.4, "HSE06": 104.2}, "r²SCAN+rVV10": {"barrier_eV_per_cell": 5.47, "barrier_over_the_lowest_uniform_one": 0.25, "columns_at_the_top": {"under a fifth of the way": 13, "on their way": 1, "over four fifths of the way": 10}}, "top": {"r²SCAN+rVV10": {"a_A": 3.193, "c_A": 5.259, "c_over_a": 1.647, "mean_u": 0.4816, "least_and_most_buckling_of_a_column_A": [-0.72, 0.7], "volume_per_cation_site_A3": 23.22, "by_element": {"Ga": {"coordination": 3.9, "bond_A": 1.938, "bader_charge_e": 1.67}, "Zn": {"coordination": 3.8, "bond_A": 2.01, "bader_charge_e": 1.12}, "Ge": {"coordination": 4.0, "bond_A": 1.88, "bader_charge_e": 2.07}, "N": {"coordination": 3.9, "bond_A": 1.936, "bader_charge_e": -1.66}}}, "gap_eV": {"r²SCAN+rVV10": 1.74, "HSE06": 2.65}}}, "changes": {"from": "GaN, stress-free", "the barrier to uniform reversal by the layered hexagonal structure, in meV per formula unit": {"r²SCAN+rVV10": -35.2, "r²SCAN": -34.2, "PBEsol": -36.9, "LDA": -38.9, "HSE06": -33.1, "methods_agree_on_the_sign": "yes"}, "the barrier on the lowest free path found, in meV per formula unit": {"r²SCAN+rVV10": -12.2, "r²SCAN": -12.1, "PBEsol": -11.8, "LDA": -12.2, "HSE06": -12.2, "methods_agree_on_the_sign": "yes"}, "the polarisation that reverses by the layered hexagonal structure, in μC/cm²": {"r²SCAN+rVV10": 0.0, "r²SCAN": 0.0, "PBEsol": 0.1, "LDA": 0.0, "methods_agree_on_the_sign": "too close to tell"}}, "r²SCAN+rVV10_structure_at_the_top_by_the_layered_hexagonal_structure": {"cell_A": [[9.909, 0.0, 0.0], [0.0, 11.442, 0.0], [0.0, 0.0, 9.393]], "fractional_positions": {"Ga": "0.0027 0.9989 0.9721; 0.1691 0.2476 0.9697; 0.0007 0.1674 0.2192; 0.1678 0.4160 0.2147; 0.9982 0.9989 0.4665; 0.1674 0.2502 0.4679; 0.9999 0.1665 0.7190; 0.1650 0.4133 0.7214; 0.0013 0.5005 0.9661; 0.1670 0.7521 0.9594; 0.0010 0.6661 0.2195; 0.1691 0.9168 0.2279; 0.0002 0.5005 0.4714; 0.1661 0.7493 0.4799; 0.9989 0.6672 0.7192; 0.1664 0.9200 0.7113; 0.3331 0.9991 0.9713; 0.4974 0.2511 0.9618; 0.3355 0.1653 0.2275; 0.4976 0.4166 0.2158; 0.5007 0.2518 0.4766; 0.3334 0.1630 0.7112; 0.3344 0.5010 0.9504; 0.4989 0.7502 0.9582; 0.5001 0.9166 0.2196; 0.5008 0.7496 0.4813; 0.5013 0.9198 0.7196; 0.8335 0.2497 0.9679; 0.6629 0.1671 0.2113; 0.6666 0.9999 0.4677; 0.8312 0.2479 0.4700; 0.6659 0.1643 0.7269; 0.8348 0.4158 0.7194; 0.6653 0.4997 0.9576; 0.8351 0.7505 0.9690; 0.8306 0.9193 0.2111; 0.6653 0.5001 0.4806; 0.8341 0.7528 0.4699; 0.6704 0.6689 0.7200; 0.8327 0.9195 0.7276", "Zn": "0.3353 0.9990 0.4683; 0.5007 0.4138 0.7230; 0.3325 0.6698 0.7235; 0.6645 0.9999 0.9703", "Ge": "0.3327 0.6639 0.2174; 0.3337 0.5008 0.4847; 0.8330 0.4171 0.2187; 0.6666 0.6648 0.2190", "N": "0.9998 0.9999 0.2197; 0.1676 0.2512 0.2206; 0.9992 0.1679 0.4648; 0.1696 0.4203 0.4681; 0.9992 0.0020 0.7189; 0.1654 0.2486 0.7170; 0.0003 0.1673 0.9733; 0.1686 0.4173 0.9669; 0.9970 0.4970 0.2195; 0.1709 0.7466 0.2223; 0.9986 0.6655 0.4647; 0.1625 0.9137 0.4669; 0.9987 0.4994 0.7183; 0.1617 0.7524 0.7174; 0.0016 0.6655 0.9739; 0.1656 0.9150 0.9725; 0.3335 0.9998 0.2061; 0.4991 0.2516 0.2204; 0.3335 0.1714 0.4700; 0.4962 0.4220 0.4554; 0.3332 0.9980 0.7337; 0.5002 0.2453 0.7183; 0.3334 0.1677 0.9689; 0.4981 0.4202 0.9823; 0.3304 0.5027 0.2328; 0.5003 0.7421 0.2205; 0.3340 0.6625 0.4492; 0.5029 0.9113 0.4641; 0.3284 0.4992 0.7027; 0.5064 0.7502 0.7197; 0.3324 0.6643 0.9909; 0.4971 0.9118 0.9749; 0.6665 0.0015 0.2331; 0.8324 0.2554 0.2173; 0.6662 0.1694 0.4675; 0.8327 0.4167 0.4527; 0.6681 0.0002 0.7045; 0.8336 0.2521 0.7208; 0.6662 0.1724 0.9701; 0.8335 0.4186 0.9853; 0.6712 0.5011 0.2201; 0.8291 0.7476 0.2173; 0.6681 0.6654 0.4517; 0.8343 0.9157 0.4675; 0.6733 0.5035 0.7188; 0.8337 0.7506 0.7216; 0.6665 0.6655 0.9871; 0.8377 0.9147 0.9708"}}, "run_times": ["one route's r²SCAN+rVV10 relaxations and elastic bands in our DFT code, with starts and steps from PET-MAD (96 atoms): 739 s on 8 vCPUs (AMD EPYC 9755).", "a search for paths with PET-MAD, and its r²SCAN+rVV10 saddles in our DFT code, 2 runs (96 atoms): 1,895 to 6,676 s each on 16 vCPUs (AMD EPYC 9755, Intel Xeon 6975P-C).", "r²SCAN+rVV10 single points in our DFT code, with a search for lower electronic states and Bader charges (96 atoms): 716 s on 8 vCPUs (AMD EPYC 9755).", "the phases, bands and saddle relaxed again in r²SCAN, in our DFT code, with steps from PET-MAD (96 atoms): 782 s on 8 vCPUs (AMD EPYC 9755).", "r²SCAN single points in our DFT code, with a search for lower electronic states (96 atoms): 172 s on 8 vCPUs (AMD EPYC 9755).", "the phases, bands and saddle relaxed again in PBEsol, in our DFT code, with steps from PET-MAD (96 atoms): 425 s on 8 vCPUs (AMD EPYC 9755).", "PBEsol single points in our DFT code, with a search for lower electronic states (96 atoms): 187 s on 8 vCPUs (AMD EPYC 9755).", "the phases, bands and saddle relaxed again in LDA, in our DFT code, with steps from PET-MAD (96 atoms): 424 s on 8 vCPUs (AMD EPYC 9755).", "LDA single points in our DFT code, with a search for lower electronic states (96 atoms): 237 s on 8 vCPUs (AMD EPYC 9755).", "HSE06 single points in our DFT code, with a search for lower electronic states (96 atoms): 58 s on one H100.", "r²SCAN+rVV10 single points in our DFT code, with a search for lower electronic states and Berry phases (96 atoms): 216 s on 8 vCPUs (AMD EPYC 9755).", "r²SCAN single points in our DFT code, with a search for lower electronic states and Berry phases (96 atoms): 248 s on 8 vCPUs (AMD EPYC 9755).", "PBEsol single points in our DFT code, with a search for lower electronic states and Berry phases (96 atoms): 188 s on 8 vCPUs (AMD EPYC 9755).", "LDA single points in our DFT code, with a search for lower electronic states and Berry phases (96 atoms): 154 s on 8 vCPUs (AMD EPYC 9755)."]}